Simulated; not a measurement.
{"material": "P6₃/mmc Pm(0001) on Im-3m Nb(110)", "family": "joints between two conductors", "design": {"substrate": "Nb", "film": "Pm", "fit": 1}, "method": "One abrupt interface between two stoichiometric slabs in vacuum, at 0 K, with the film strained to the substrate. Indices are on the axes of each space group's standard setting. Each crystal was relaxed beforehand in r²SCAN+rVV10 in VASP. The learned potential PET-MAD ranked its faces and endings, and with D3 chose the arrangement, and but for magnetic metals and some other magnets set the film's thinning and inner displacements and each slab's far face, which DFT holds as they are. r²SCAN+rVV10 in our DFT code (PAW, 480 eV, dipole correction) relaxed up to 6 Å on each side of the interface, and the same atoms of each slab alone, for up to three pairs of endings. The values are those of the pair with the highest work of separation less the cost of its two cuts, which is the potential's less what the bare slabs gain in DFT.", "check_against_measurements": {"summary": "The works were compared with published values for 30 pairs. The 6 pairs of solid elements, whose values rest on estimated surface energies, were 0.27 J/m² off (root mean square), but the 24 of a metal on a carbide, nitride or boride, mostly measured as liquid drops and then raised by 28% (the median by which the solid metals' calculated surface energies exceed their liquids' measured surface tensions), were 1.3 J/m² too high on average, and their differences hardly beat predicting none (1.15 against 1.26 J/m²). The work functions of 41 faces, nearly all of elements, were 0.31 eV off, and 0.11 eV too low on average. Works between other compounds, and the distance, are unchecked. About a fifth of the library was added after this comparison: most of its magnets, ordered alloys and semimetals, every crystal of over 24 atoms, and those with Pr, Nd or a noble gas.", "properties": {"work of separation": {"bar": "missed, with an error in a change of 1.18 J/m², against a bar of 0.45 and 1.44 for predicting no change", "least_change_taken_as_resolved": "1.45 J/m²"}, "contact potential": {"bar": "missed, with an error in a change of 0.41 eV, against a bar of 0.30 and 0.82 for predicting no change", "least_change_taken_as_resolved": "0.45 eV"}}}, "warnings": ["The 4f electrons of Pm are held in the core, as for a trivalent atom, by pslibrary's PAW files with an added f projector that was set by agreement with VASP.", "Nothing tests how far the two crystals would react in time, or whether this interface could be grown. Other faces, endings or oxygen contents can give very different values."], "caution": "Some of these results are doubtful; see the notes after them.", "substrate": {"formula": "Nb", "space_group": "Im-3m", "lattice_lengths_A": [3.294, 3.294, 3.294], "face": "(110)", "cells_in_the_ending": 1, "outer_planes_before_relaxing": "Nb, Nb at 2.3 Å", "bare_work_function_eV": 4.73}, "film": {"formula": "Pm", "space_group": "P6_3/mmc", "lattice_lengths_A": [3.66, 3.66, 11.747], "face": "(0001)", "cells_in_the_ending": 1, "outer_planes_before_relaxing": "Pm, Pm at 2.9 Å", "note": "The lattice lengths are the unstrained crystal's, and the bare levels the strained film's.", "bare_work_function_eV": 3.36}, "fit": "6 cells of Pm(0001) on 9 of Nb(110), with [11-20] along [3-3-1], in 69.1 Å² and 69 atoms; the film is strained by +2.6% and −3.3% in the plane and +0.6% along its normal", "values": {"work_of_separation_J_per_m2": 2.83, "shortest_distance_across_A": 2.92, "contact_potential_eV": -1.36}, "standard_errors": {}, "definitions": {"work_of_separation_J_per_m2": "The energy to part the interface into two relaxed slabs, with the film still strained.", "shortest_distance_across_A": "The shortest distance between an atom of the substrate and one of the film.", "contact_potential_eV": "The film's work function less the substrate's, on the bare faces that join."}, "search": ["the learned potential PET-MAD, with D3's dispersion, relaxed 32 placings, and has a work of separation of 2.78 J/m² for this one", "Pm ends, before relaxing and in one cell of its face, in Pm, Pm at 2.9 Å", "the potential has no spin, and was given La in place of Pm"], "other_endings": [], "bonding": "shortest distance across 2.92 Å (Pm–Nb, the film's atom first); contacts within 1.17 times their covalent radii and 0.7 Å of both atoms' shortest: Pm–Nb 20.3 per nm² at 2.92–3.70 Å", "structure": {"cell_A": [[-6.657, 2.69, 0.0], [-5.706, -8.069, 0.0], [0.0, 0.0, 34.56]], "symbols": "Nb Nb Nb Nb Nb Nb Nb Nb Nb Nb Nb Nb Nb Nb Nb Nb Nb Nb Nb Nb Nb Nb Nb Nb Nb Nb Nb Nb Nb Nb Nb Nb Nb Nb Nb Nb Nb Nb Nb Nb Nb Nb Nb Nb Nb Pm Pm Pm Pm Pm Pm Pm Pm Pm Pm Pm Pm Pm Pm Pm Pm Pm Pm Pm Pm Pm Pm Pm Pm", "substrate_atoms": 45, "positions_from_the_learned_potential_A": [[-9.51, -5.38, 6.94], [-8.56, -4.04, 9.16], [-9.51, -5.38, 11.51], [-8.56, -4.02, 13.82], [-9.46, -5.38, 16.1], [-6.66, -5.38, 6.94], [-5.71, -4.04, 9.16], [-6.66, -5.38, 11.51], [-5.71, -4.0, 13.81], [-6.65, -5.43, 15.97], [-7.61, -2.69, 6.94], [-6.66, -1.35, 9.16], [-7.61, -2.69, 11.51], [-6.66, -1.31, 13.86], [-7.69, -2.7, 16.12], [-10.46, -2.69, 6.94], [-2.86, -4.04, 9.16], [-3.8, -5.38, 11.51], [-2.87, -4.0, 13.84], [-3.82, -5.26, 16.09], [-4.76, -2.69, 6.94], [-3.81, -1.35, 9.16], [-4.75, -2.69, 11.51], [-3.8, -1.33, 13.86], [-4.88, -2.66, 16.14], [-5.71, -0.0, 6.94], [-4.76, 1.34, 9.16], [-5.71, -0.0, 11.51], [-4.74, 1.32, 13.86], [-5.7, -0.01, 16.2], [-8.56, -0.0, 6.94], [-0.95, -1.35, 9.16], [-1.9, -2.69, 11.51], [-7.59, 1.34, 13.87], [-8.54, 0.02, 16.16], [-2.86, -0.0, 6.94], [-7.61, -6.73, 9.16], [-2.85, -0.0, 11.51], [-7.6, -6.76, 13.83], [-2.78, -0.04, 16.21], [-6.66, 2.69, 6.94], [-4.76, -6.73, 9.16], [0.0, 0.0, 11.51], [-11.4, -4.05, 13.83], [-12.2, -5.36, 16.19], [-5.23, -3.36, 27.62], [-4.31, -1.43, 24.82], [-8.78, -1.29, 21.64], [-3.71, -2.46, 18.77], [-8.24, -5.61, 27.62], [-7.32, -3.67, 24.82], [-5.05, -6.71, 21.73], [-6.66, -5.2, 18.65], [-5.55, 0.22, 27.62], [-10.33, -5.92, 24.82], [-2.51, -0.47, 21.8], [-4.22, 1.13, 18.84], [-8.56, -2.02, 27.62], [-7.64, -0.09, 24.82], [-5.61, -3.15, 21.68], [-7.05, -1.64, 18.89], [-11.57, -4.26, 27.62], [-3.99, -5.02, 24.82], [-8.33, -4.92, 21.67], [-10.12, -3.56, 18.79], [-2.22, -1.12, 27.62], [-7.0, -7.26, 24.82], [-5.68, 0.49, 21.8], [-0.88, -0.85, 18.91]], "relaxed_positions_A": [[-9.51, -5.38, 6.94], [-8.56, -4.04, 9.16], [-9.51, -5.38, 11.51], [-8.56, -4.03, 13.83], [-9.48, -5.39, 16.09], [-6.66, -5.38, 6.94], [-5.71, -4.04, 9.16], [-6.66, -5.38, 11.51], [-5.71, -4.02, 13.82], [-6.68, -5.41, 16.0], [-7.61, -2.69, 6.94], [-6.66, -1.35, 9.16], [-7.61, -2.69, 11.51], [-6.66, -1.33, 13.85], [-7.65, -2.68, 16.13], [-10.46, -2.69, 6.94], [-2.86, -4.04, 9.16], [-3.8, -5.38, 11.51], [-2.88, -4.0, 13.83], [-3.81, -5.3, 16.05], [-4.76, -2.69, 6.94], [-3.81, -1.35, 9.16], [-4.75, -2.69, 11.51], [-3.79, -1.35, 13.84], [-4.81, -2.64, 16.12], [-5.71, -0.0, 6.94], [-4.76, 1.34, 9.16], [-5.71, 0.0, 11.51], [-4.73, 1.31, 13.85], [-5.7, -0.03, 16.18], [-8.56, -0.0, 6.94], [-0.95, -1.35, 9.16], [-1.9, -2.69, 11.51], [-7.6, 1.34, 13.85], [-8.53, -0.01, 16.16], [-2.86, -0.0, 6.94], [-7.61, -6.73, 9.16], [-2.85, 0.0, 11.51], [-7.6, -6.75, 13.83], [-2.78, -0.06, 16.15], [-6.66, 2.69, 6.94], [-4.76, -6.73, 9.16], [0.0, 0.0, 11.51], [-11.4, -4.04, 13.83], [-12.26, -5.38, 16.1], [-5.59, -3.07, 27.57], [-4.67, -1.14, 24.76], [-9.0, -1.64, 21.8], [-3.67, -2.74, 18.9], [-8.6, -5.32, 27.57], [-7.68, -3.38, 24.76], [-5.35, -6.57, 21.8], [-6.64, -5.03, 18.89], [-5.91, 0.51, 27.57], [-10.69, -5.63, 24.76], [-2.65, -0.74, 21.8], [-3.94, 0.84, 18.89], [-8.92, -1.73, 27.57], [-8.0, 0.2, 24.76], [-5.64, -2.99, 21.8], [-6.98, -1.47, 18.94], [-11.93, -3.97, 27.57], [-4.35, -4.73, 24.76], [-8.66, -5.19, 21.79], [-10.04, -3.7, 18.86], [-2.58, -0.83, 27.57], [-7.36, -6.97, 24.76], [-5.96, 0.59, 21.82], [-0.59, -0.64, 18.95]], "largest_force_eV_per_A": 0.079}, "notes_on_the_results": {"warnings": ["The joined cell has rearranged, moving an atom of Pm in Pm by 1.8 Å, and another search could end elsewhere.", "Alone, the slab of Pm has rearranged, moving an atom of Pm by 1.8 Å, much as in the joined cell. Its bare levels are that slab's, and the work is measured against it."]}, "run_times": ["structure search with the learned potential PET-MAD and D3 (69 atoms): 135 s on 16 vCPUs (AMD EPYC).", "r²SCAN+rVV10 relaxation of a slab in our DFT code, 2 runs (45 to 69 atoms): 37 to 457 s each on 16 vCPUs (Intel Xeon).", "r²SCAN+rVV10 single point of a slab in our DFT code, 2 runs (45 to 69 atoms): 26 to 266 s each on 16 vCPUs (Intel Xeon).", "r²SCAN+rVV10 relaxation of a slab in our DFT code (24 atoms): 387 s on 16 vCPUs (Intel Xeon).", "r²SCAN+rVV10 single point of a slab in our DFT code (24 atoms): 102 s on 16 vCPUs (Intel Xeon)."]}